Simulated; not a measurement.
{"formula": "RaCrF4", "space_group": "I4/mcm", "property": "magnetic ground state among collinear orders", "method": {"name": "r²SCAN+U (U = 1 eV on Cr)", "program": "dft", "known_error": "On oxides and halides with a U in our tests, it told rightly whether a magnet has a net moment or is an antiferromagnet in 158 of 184, missed measured ordered moments by 0.3 μB on average, and gave an order to 10 of 11 that really have none."}, "notes": ["The moments are spins alone, and a site's is that within a sphere whose radius is about 0.4 of its atom's shortest bond.", "The values with spin–orbit coupling rest on a further run, with no atom moved and the spins started along c. All the others leave it out.", "Nearly all the compounds of Ra from which the hull is built are copies of like elements' compounds, so a missing competing phase is likelier than usual.", "In our tests on five chlorides and bromides, the gap in r²SCAN with a U was up to 1.5 eV too narrow. We have tested no fluoride, whose gap may be several eV too narrow."], "caution": "Some of these results are doubtful; see the notes after them.", "structure": {"cell": {"a": 6.179, "c": 11.374}, "sites": [["Ra", "4a", 0, 0, 0.25], ["Cr", "4d", 0, 0.5, 0], ["F", "16l", 0.1605, 0.6605, 0.1204]], "relaxed_in": "r²SCAN+U (U = 1 eV on Cr)", "starting_structure": "a calculated one, made by putting other elements into a structure from the Materials Project or the Crystallography Open Database, with its cell estimated from like compounds, by learned potentials and a fit to DFT's volumes"}, "values": {"magnetic_order": "antiferromagnetic", "kind_of_order_is_decided_in_this_method": false, "net_moment_μB_per_formula_unit": 0.0, "site_moments_μB": {"Cr": [3.03, -3.03]}, "with_spin_orbit": {"sizes_of_spin_moments_μB": {"Cr": 3.03}}, "without_it_on_the_same_k_points": {"sizes_of_spin_moments_μB": {"Cr": 3.03}}, "list_of_orders": [{"order": "spins opposed in all of the Cr–Cr pairs at 4.37 Å and none at 5.69 Å", "energy_meV_per_magnetic_atom": -0.2}, {"order": "the ground state's order (spins opposed in all of the Cr–Cr pairs at 4.37 Å and all at 5.69 Å)", "energy_meV_per_magnetic_atom": -0.2}, {"order": "spins opposed in half of the Cr–Cr pairs at 4.37 Å and none at 5.69 Å", "energy_meV_per_magnetic_atom": -0.1}, {"order": "spins opposed in half of the Cr–Cr pairs at 4.37 Å and half at 5.69 Å", "energy_meV_per_magnetic_atom": -0.1}, {"order": "parallel spins", "energy_meV_per_magnetic_atom": 0}]}, "ground_state": {"method": "r²SCAN+U", "program": "dft", "energy_above_hull_meV_per_atom": 68}, "notes_on_the_results": {"notes": ["By their coarse meshes of k-points, the list's energies can be several meV off.", "The lowest orders that were compared lie within 1 meV per magnetic atom of each other, so in this method the crystal would order only below about 10 K, if at all, unless other pairs of spins couple more strongly.", "The lowest calculated mixture of competing phases rests on the fitted energy of Cr, with which that metal's compounds are usually off by 0.1 eV for each of its atoms, and seldom by over 0.3. Alloys and other metal-rich compounds of Cr are left out in r²SCAN+U, and one of them might lower the mixture.", "The magnetic order is undecided, since the lowest states are too close to rank with confidence. One of them has a net moment of 4.0 μB per formula unit, and the values are for another. Spins are opposed in all of the Cr–Cr pairs at 4.37 Å and in all at 5.69 Å. The spins form alternating (101) layers, 2.7 Å apart.", "This is the lowest state found from 12 collinear starts. The list's distances and energies, per Cr, are from rougher runs with fewer k-points, on the structure relaxed from parallel spins. With the full k-points, and relaxed only where that promised a gain, this state lies 0.2 meV per Cr below parallel spins. Relaxing this order promised next to no gain, so its structure is the one to which the parallel start relaxed. The gap depends on the order: in r²SCAN+U and on the same k-points, another state, with a net moment of 4.0 μB per formula unit, has a gap that is 0.31 eV narrower. The list leaves out further states, from −0.1 up.", "The electrons with a U may settle in several states, and this is the lowest that a search found in this cell."]}}